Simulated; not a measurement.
{"formula": "MgRuIn2", "space_group": "Cmcm", "property": "optical response and colour of a metal", "method": {"name": "r²SCAN", "program": "dft", "known_error": "In our tests on 21 metals, its reflectance near 633 nm missed the measured one by 4 percentage points in the median, but by 19 to 28 in copper, TiN and AuAl₂, and in an earlier test by 38 in VN."}, "notes": ["The spectrum is that of independent particles, without local fields or spin–orbit coupling. The free electrons' damping isn't calculated, but taken as 0.1 eV. The transitions between bands are smeared by 0.1 eV, and their lifetimes, which would smooth peaks and dips, are left out.", "A reflectance is a flat surface's at normal incidence, and the colour is that of its mirror reflection in daylight. They and ε are means over polarisations. The film is free-standing and has that mean ε, and the sunlight is AM1.5G. The sphere is far smaller than the wavelength, and a value for a range is a mean over photon energy. The dip is the lowest clear local minimum from 390 to 750 nm, and its place is only rough.", "The lowest plasmon is taken as the first energy at which ε₁ rises through zero with an ε₂ under 2, or under 5 if that zero is sharp. The strongest peak of energy loss can lie far higher. Over 8 eV ε₁ often grazes zero, so the plasmon can be many eV wide, and another zero could have counted. Its energy hasn't been tested against measurement."], "structure": {"cell": {"a": 3.454, "b": 10.458, "c": 8.685}, "sites": [["Mg", "4c", 0, 0.0495, 0.25], ["Ru", "4c", 0, 0.7567, 0.25], ["In", "8f", 0, 0.363, 0.046]], "relaxed_in": "r²SCAN", "starting_structure": "a calculated one from the Alexandria database"}, "values": {"unscreened_plasma_energy_of_free_electrons_eV": 2.66, "least_unscreened_plasma_energy_over_polarisations_eV": 2.03, "polarisation_of_plasmon_and_onset": "along c", "lowest_plasmon_eV": 13.45, "interband_onset_eV": null, "reflectance_percent": {"450 nm": 45, "550 nm": 48, "633 nm": 55, "650 nm": 56}, "permittivity_at_633_nm": {"ε1": -0.74, "ε2": 16}, "dip_in_reflectance": {"wavelength_nm": 510, "reflectance_percent": 42}, "interband_ε2": {"0.5 eV": 76, "0.75 eV": 50, "1 eV": 39, "1.25 eV": 30, "1.5 eV": 22, "2 eV": 15, "3 eV": 19, "5 eV": 9.4}, "plasmonic_quality_−ε1/ε2_at_633_nm": 0.05, "colour_CIELAB": {"L*": 75, "a*": 7, "b*": 4, "C*": 7}, "sunlight_absorbed_by_an_opaque_piece_percent": 44, "daylight_through_a_10_nm_film_percent": 32, "width_of_hyperbolic_range_eV": 0.0, "absorption_of_a_small_sphere_in_water_um2_per_um3": {"400 to 700 nm": 14, "700 to 1350 nm": 4.4}, "mean_interband_ε2_from_800_to_2500_nm": 41}, "ground_state": {"method": "r²SCAN", "program": "dft", "energy_above_hull_meV_per_atom": 81, "magnetic_order": "none"}, "notes_on_the_results": {"notes": ["The free electrons' plasma energy is 2.66 eV (2.0 along a, 2.3 along b and 3.4 along c). The plasmon is given for light polarised along c, where the crystal conducts best. That polarisation's ε₁ first rises through zero at 0.21 eV, but with an ε₂ of 182 that is too damped to count as a plasmon. The lowest zero that is sharp, or has little loss, is the plasmon at 13.45 eV.", "Up to 8 eV, the mean ε₂ of the transitions between bands has local peaks of 94 at 0.4 eV and 21 at 3.1 eV. For light polarised along c, the ε₂ of the transitions between bands is already over 1 at 0.3 eV, the lowest energy that is looked at, so no onset is given. A clear window, in which it stays under 1 just above the plasmon, is looked for only where the plasmon lies under 5 eV.", "At 633 nm, by axis, ε is 6.7 + 19i along a, 3.3 + 16i along b and −12 + 12i along c. Depending on the polarisation, it reflects 49% along a, 46% along b and 70% along c, a contrast of 24 points.", "Between 0.5 and 5 eV, a small sphere of it in water absorbs with its most prominent peak at 2.31 eV, where its cross-section for each volume is 19 μm² per μm³ and ε is −2.8 + 7.3i for the polarisation that absorbs most. By 5 eV that cross-section has risen further, to 56. The sphere's plasmon needs ε₁ near −3.5 and a small ε₂.", "From 0.41 eV to 2.43 eV, ε₁ is negative for one polarisation and positive for another, and that is the widest of several such stretches. But to count as hyperbolic it has to be larger in size than ε₂ in both, and no such range is 0.05 eV wide. Within that stretch it comes nearest at 1.38 eV, where ε is 15 + 15i along a, −1.8 + 34i along b and −24 + 24i along c."]}, "run_times": {"this_property": ["r²SCAN single point with independent-particle optics (8 atoms, 432 k-points, 216-point k-mesh for the optics, 109 bands, k·p interpolation between the k-points): 96 s on 4 vCPUs (AMD EPYC)."]}}